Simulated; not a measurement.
{"formula": "Tl3CaCu2F9", "space_group": "C2", "property": "relaxed structure and formation energy", "method": {"name": "r²SCAN+U (U = 3 eV on Cu)", "program": "our DFT code", "known_error": "On oxides, oxysalts and halides of mono- and divalent Cu in our tests, each left out of the fit of its elements' energies, it missed measured formation enthalpies by 0.02 eV per atom on average. Its competing phases and elements may have used any of our builds. Put on one zero, their energies agreed within 0.13 meV per atom in nine of ten, but about one magnetic run in fifty ended in another state."}, "notes": ["A learned potential took the relaxation's first steps, and DFT finished it. No distortion of lower symmetry was looked for, except any that an order of spins or orbitals brings, so the crystal may be unstable against one.", "The values with spin–orbit coupling rest on a further run, with no atom moved and the spins started along c. All the others leave it out. In our tests on six compounds, our DFT code and VASP differed by 0.01 eV per atom on average in the coupling's effect on the formation energy.", "The hull is built from a list of measured and predicted phases of these elements, in the same method. Most of those were relaxed by a learned potential and then loosely by DFT, which in a few left the potential's cell as it was.", "The energies of the metals with a U, and of O₂, F₂ and Cl₂, each have a shift that is fitted to measured formation enthalpies.", "A label such as Tl1 counts that element's sites, in the structure's order.", "The formation energy is relative to hcp Tl, fcc Ca, Cu's fitted energy and F₂'s fitted energy.", "Our list of phases has no other structure of this formula, so none was compared.", "Its gap is called direct or indirect in the zone of the magnetic cell, which is twice as large as the crystal's primitive cell and folds its bands.", "In our tests on five chlorides and bromides, the gap in r²SCAN with a U was up to 1.5 eV too narrow. We have tested no fluoride, whose gap may be several eV too narrow.", "r²SCAN+U can choose the wrong magnetic order, or give one to a crystal that really has none.", "Where Cu is beyond divalent, the gap and the moments can be false: r²SCAN with a U gave both to LaCuO₃, whose films are paramagnetic metals (Wang et al., arXiv:2504.07369, 2025).", "With a U, an order of the d orbitals can distort a crystal far more than it really does."], "caution": "Some of these results are doubtful; see the notes after them.", "structure": {"cell": {"a": 10.216, "b": 6.073, "c": 7.368, "beta": 92.49}, "sites": [["Tl", "2a", 0, 0, 0], ["Tl", "4c", 0.1675, 0.4718, 0.6831], ["Ca", "2b", 0, 0.9686, 0.5], ["Cu", "4c", 0.1603, 0.4876, 0.1645], ["F", "2a", 0, 0.5035, 0], ["F", "4c", 0.0746, 0.2286, 0.3237], ["F", "4c", 0.0872, 0.7121, 0.3138], ["F", "4c", 0.1814, 0.9884, 0.6802], ["F", "4c", 0.2363, 0.2803, 0.0068]], "relaxed_in": "r²SCAN+U (U = 3 eV on Cu)", "before_relaxation": {"source": "a calculated one from the Alexandria database", "space_group": "P-3m1", "cell": {"a": 6.024, "c": 7.416}, "sites": [["Tl", "1a", 0, 0, 0], ["Tl", "2d", "1/3", "2/3", 0.3219], ["Ca", "1b", 0, 0, 0.5], ["Cu", "2d", "1/3", "2/3", 0.8434], ["F", "3e", 0.5, 0, 0], ["F", "6i", 0.1739, 0.8261, 0.6819]]}}, "values": {"formation_energy_eV_per_atom": -2.379, "energy_above_hull_meV_per_atom": 22, "band_gap_eV": 2.71, "gap_is_direct": false, "least_direct_gap_eV": 2.74, "density_g_per_cm3": 6.92, "volume_Å3_per_atom": 15.23, "magnetic_order": "antiferromagnetic", "kind_of_order_is_decided_in_this_method": true, "net_moment_μB_per_formula_unit": 0.0, "formation_energy_with_spin_orbit_eV_per_atom": -2.339, "band_gap_with_spin_orbit_eV": 2.71, "dimensions_of_bonding": 3, "is_polar": true, "nearest_neighbours_Å": {"Cu–F": 1.9, "Ca–F": 2.2, "Tl–F": 2.72}, "neighbours": {"Tl1": "12 F at 2.84 to 3.06 Å [TlF₁₂ cuboctahedron]", "Tl2": "12 F at 2.72 to 3.16 Å [TlF₁₂ cuboctahedron]", "Ca": "6 F (2 at 2.20, 2 at 2.24 and 2 at 2.28 Å) [CaF₆ octahedron, angles 85 to 94°]", "Cu": "6 F (5 at 1.90 to 2.17 and 1 at 2.45 Å) [CuF₆ octahedron, uneven bonds]", "F1": "2 Cu at 2.00 Å (174° apart) and 4 Tl (2 at 2.96, 1 at 3.02 and 1 at 3.06 Å)", "F2 and F4": "1 Cu at 1.94 to 2.17 Å, 1 Ca at 2.20 to 2.24 Å and 4 Tl at 2.84 to 3.15 Å", "F3": "1 Cu at 1.92 Å, 1 Ca at 2.28 Å and 4 Tl at 2.96 to 3.16 Å", "F5": "2 Cu at 1.90 and 2.45 Å (173° apart) and 4 Tl at 2.72 to 3.08 Å"}, "shortest_distances_of_other_pairs_Å": {"Tl–Cu": 3.55, "Tl–Ca": 3.69, "Cu–Cu": 3.99}, "lowest_mixture_of_other_formulas": [{"formula": "Tl2CuF4", "space_group": "Cmce", "share_of_atoms": 0.467, "formation_energy_eV_per_atom": -1.934, "structure_is_from": "our own calculations"}, {"formula": "TlCuF3", "space_group": "I4/mcm", "share_of_atoms": 0.333, "formation_energy_eV_per_atom": -1.937, "structure_is_from": "our own calculations"}, {"formula": "CaF2", "space_group": "Fm-3m", "share_of_atoms": 0.2, "formation_energy_eV_per_atom": -4.259, "structure_is_from": "the Materials Project"}], "energy_above_that_mixture_meV_per_atom": 22}, "notes_on_the_results": {"notes": ["The crystal's relaxation began in space group P-3m1 with 15 atoms in the primitive cell, and didn't keep that symmetry.", "Through its 12 F, Tl1 shares faces with 6 Tl, 2 Ca and 6 Cu, and corners with 12 Tl. Through its 12 F, Tl2 shares faces with 6 Tl, 3 Ca and 5 Cu, and corners with 12 Tl. Through its 6 F, Ca shares faces with 8 Tl, and corners with 6 Cu. Through its 6 F, Cu shares faces with 8 Tl, and corners with 3 Ca and 3 Cu (Cu–F–Cu 173 to 174°).", "Occupations of the d shells' natural orbitals, out of 1 for each spin, with U = 3 eV on Cu: Cu, majority 1.00 × 3, 0.99 × 2 and minority 1.00 × 3, 0.99, 0.21.", "The electrons with a U may settle in several states, and this is the lowest that a search found in this cell. The orbitals with a U have less symmetry than the starting structure, and the atoms were free to follow."]}, "run_times": {"relaxation_and_ground_state": ["The learned potential PET-MAD, first guess at the structure, which DFT may not use (15 atoms): 17 s on 4 vCPUs (AMD EPYC).", "Our DFT code, r²SCAN+U single point, 13 runs (15 atoms): from 15 s to 63 s (both of those: 4×4×4 k-mesh, spin-polarised) on 4 vCPUs (Intel Xeon), summing to 9.6 min.", "Our DFT code, r²SCAN+U single point, 10 runs (spin-polarised, light settings): from 14 s (30 atoms, 18 k-points) to 31 s (30 atoms, 24 k-points) on 16 vCPUs (Intel Xeon), summing to 3.7 min.", "Our DFT code, r²SCAN+U search for the lowest filling of the orbitals, 3 runs (spin-polarised, light settings): from 37 s to 5.7 min (both of those: 15 atoms, 18 k-points) on 4 vCPUs (Intel Xeon), summing to 7.7 min.", "Our DFT code, r²SCAN+U relaxation, 5 runs (spin-polarised): from 31 s (15 atoms, 48 k-points, 9 steps) to 2.5 min (30 atoms, 90 k-points, 6 steps) on 16 vCPUs (Intel Xeon), summing to 5.5 min.", "Our DFT code, r²SCAN+U single point with band energies, 3 runs (30 atoms, spin-polarised): from 19 s (18 k-points, bands at 12 k-points) to 2.9 min (90 k-points, bands at 73 k-points) on 16 vCPUs (Intel Xeon), summing to 4.3 min.", "Our DFT code, r²SCAN+U+SOC single point with band energies (30 atoms, 18 k-points, bands at 12 k-points): 58 s on 16 vCPUs (Intel Xeon).", "Together these used 5.0 vCPU-hours."]}}